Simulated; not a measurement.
{"formula": "YRuO4", "space_group": "P2_1/c", "property": "magnetic ground state among collinear orders", "method": {"name": "r²SCAN", "program": "dft", "known_error": "On insulators without a U in our tests, it told rightly whether a magnet has a net moment or is an antiferromagnet in 124 of 135, missed measured ordered moments by 0.4 μB on average, and gave an order to 9 of 22 that really have none. Its competing phases and elements may have used one too. Put on one zero, their energies agreed within 0.13 meV per atom in nine of ten, but about one magnetic run in fifty ended in another state."}, "notes": ["The moments are spins alone, and a site's is that within a sphere whose radius is about 0.4 of its atom's shortest bond. That holds only a third to three quarters of a 4d or 5d ion's spin.", "A label such as O1 counts that element's sites, in the structure's order."], "caution": "Some of these results are doubtful; see the notes after them.", "structure": {"cell": {"a": 7.444, "b": 5.297, "c": 7.377, "beta": 99.27}, "sites": [["Y", "4e", 0.1546, 0.218, 0.3945], ["Ru", "4e", 0.3365, 0.7286, 0.1975], ["O", "4e", 0.1113, 0.5184, 0.1746], ["O", "4e", 0.1833, 0.0046, 0.1221], ["O", "4e", 0.3309, 0.6351, 0.9436], ["O", "4e", 0.4373, 0.0997, 0.8017]], "relaxed_in": "r²SCAN", "starting_structure": "a calculated one from the Alexandria database"}, "values": {"magnetic_order": "antiferromagnetic", "kind_of_order_is_decided_in_this_method": true, "net_moment_μB_per_formula_unit": 0.0, "site_moments_μB": {"Ru": [1.37, -1.37], "O1": [0.05, -0.05], "O2": [0.15, -0.15], "O4": [0.04, -0.04]}, "list_of_orders": [{"order": "the ground state's order (spins opposed in all of the Ru–Ru pairs at 3.63 Å, all at 3.71 Å, none at 4.77 Å and none at 5.79 Å)", "energy_meV_per_magnetic_atom": -138}, {"order": "spins opposed in all of the Ru–Ru pairs at 3.63 Å, all at 3.71 Å, none at 4.77 Å and all at 5.79 Å", "energy_meV_per_magnetic_atom": -137}, {"order": "spins opposed in all of the Ru–Ru pairs at 3.63 Å, none at 3.71 Å, all at 4.77 Å and all at 5.79 Å", "energy_meV_per_magnetic_atom": -92}, {"order": "spins opposed in all of the Ru–Ru pairs at 3.63 Å, none at 3.71 Å, all at 4.77 Å and none at 5.79 Å", "energy_meV_per_magnetic_atom": -90}, {"order": "parallel spins", "energy_meV_per_magnetic_atom": 0}]}, "ground_state": {"method": "r²SCAN", "program": "dft", "energy_above_hull_meV_per_atom": 0}, "notes_on_the_results": {"notes": ["By their coarse meshes of k-points, the list's energies can be several meV off.", "In a separate calculation of its elastic constants at 0 K, a strain lowered the structure's energy, so it came out mechanically unstable. These values are for it undistorted.", "Spins are opposed in all of the Ru–Ru pairs at 3.60 Å and in all at 3.70 Å. The spins form (102) layers 1.4 to 1.6 Å apart, two up and two down. The pairs that O bridges at over 140° are Ru–O–Ru at 3.70 Å (143°), all opposed.", "This is the lowest state found from 15 collinear starts. The list's distances and energies, per Ru, are from rougher runs with fewer k-points, on the structure relaxed from parallel spins. With the two compared states relaxed and with the full k-points, this state lies 152 meV per Ru below parallel spins. The list leaves out further states, from −84 up.", "Without a U, the gap in r²SCAN of a compound with moments on an open d shell can be several times too narrow.", "The ground state leaves out spin–orbit coupling, which is strong on Ru, and can change or remove the moments, and with them the order and any gap."]}}